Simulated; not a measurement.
{"formula": "Pt8Zn2Ge", "space_group": "C2/m", "property": "relaxed structure and formation energy", "method": {"name": "r²SCAN", "program": "our DFT code", "known_error": "On alloys and other crystals with few anions or none in our tests, it missed measured formation enthalpies by 0.05 eV per atom and volumes by 1.5% on average. Its competing phases and elements may have used any of our builds. Put on one zero, their energies agreed within 0.13 meV per atom in nine of ten, but about one magnetic run in fifty ended in another state."}, "notes": ["A learned potential took the relaxation's first steps, and DFT finished it. No distortion of lower symmetry was looked for, except any that an order of spins or orbitals brings, so the crystal may be unstable against one.", "The values with spin–orbit coupling rest on a further run, with no atom moved. All the others leave it out. In our tests on six compounds, our DFT code and VASP differed by 0.01 eV per atom on average in the coupling's effect on the formation energy.", "The hull is built from a list of measured and predicted phases of these elements, in the same method. Most of those were relaxed by a learned potential and then loosely by DFT, which in a few left the potential's cell as it was.", "In our tests the cohesive energies of 22 transition metals missed by 0.4 eV per atom on average, and a compound carries its elements' errors in proportion.", "The states at the Fermi level are averaged over about 0.1 eV.", "A label such as Pt1 counts that element's sites, in the structure's order.", "The formation energy is relative to fcc Pt, hcp Zn and diamond Ge.", "Our list of phases has no other structure of this formula, so none was compared."], "values": {"formation_energy_eV_per_atom": -0.289, "energy_above_hull_meV_per_atom": 93, "cohesive_energy_eV_per_atom": 5.04, "band_gap_eV": 0.0, "states_at_fermi_level_per_eV_per_atom": 0.57, "unenhanced_sommerfeld_coefficient_mJ_per_K2_per_mol_of_atoms": 1.35, "density_g_per_cm3": 17.71, "volume_Å3_per_atom": 15.04, "magnetic_order": "none", "formation_energy_with_spin_orbit_eV_per_atom": -0.259, "band_gap_with_spin_orbit_eV": 0.0, "states_at_fermi_level_with_spin_orbit_per_eV_per_atom": 0.6, "dimensions_of_bonding": 3, "is_polar": false, "nearest_neighbours_Å": {"Pt–Ge": 2.5, "Pt–Zn": 2.53}, "neighbours": {"Pt1": "1 Ge at 2.66 Å, 8 Pt at 2.71 to 2.89 Å and 3 Zn at 2.84 Å [cuboctahedron]", "Pt2": "1 Ge at 2.50 Å, 3 Zn (1 at 2.63 and 2 at 2.75 Å) and 8 Pt at 2.73 to 3.06 Å", "Pt3": "3 Zn (1 at 2.53 and 2 at 2.66 Å), 7 Pt at 2.71 to 2.97 Å and 2 Ge at 3.11 Å [cuboctahedron]", "Pt4": "2 Ge at 2.67 Å, 1 Zn at 2.68 Å and 9 Pt at 2.80 to 2.97 Å [cuboctahedron]", "Zn": "10 Pt at 2.53 to 2.84 Å and 2 Zn at 3.02 Å [cuboctahedron]", "Ge": "12 Pt (8 at 2.50 to 2.67 and 4 at 3.11 Å) [distorted cuboctahedron]"}, "lowest_mixture_of_other_formulas": [{"formula": "Pt3Zn", "space_group": "Pm-3m", "share_of_atoms": 0.727, "formation_energy_eV_per_atom": -0.364, "structure_is_from": "the Materials Project"}, {"formula": "Pt2Ge", "space_group": "I4/mmm", "share_of_atoms": 0.273, "formation_energy_eV_per_atom": -0.428, "structure_is_by_analogy": true}], "energy_above_that_mixture_meV_per_atom": 93}, "structure": {"cell": {"a": 14.011, "b": 4.104, "c": 5.885, "beta": 102.15}, "sites": [["Pt", "4i", 0.0917, 0, 0.4451], ["Pt", "4i", 0.1685, 0, 0.9223], ["Pt", "4i", 0.341, 0, 0.7774], ["Pt", "4i", 0.4612, 0, 0.2577], ["Zn", "4i", 0.2805, 0, 0.3407], ["Ge", "2a", 0, 0, 0]], "relaxed_in": "r²SCAN", "before_relaxation": {"source": "a calculated one from the Alexandria database", "space_group": "C2/m", "cell": {"a": 14.113, "b": 4.153, "c": 5.925, "beta": 101.82}, "sites": [["Pt", "4i", 0.0918, 0, 0.4462], ["Pt", "4i", 0.1699, 0, 0.9221], ["Pt", "4i", 0.3433, 0, 0.7809], ["Pt", "4i", 0.4603, 0, 0.2586], ["Zn", "4i", 0.2793, 0, 0.343], ["Ge", "2a", 0, 0, 0]]}}, "notes_on_the_results": {"notes": ["No lower state came from starting with parallel spins."]}, "run_times": {"relaxation_and_ground_state": ["The learned potential PET-MAD, first guess at the structure, which DFT may not use (11 atoms): 17 s on 4 vCPUs (AMD EPYC).", "Our DFT code, r²SCAN single point, 2 runs (11 atoms): 10 s (200 k-points, light settings) and 11 s (72 k-points, spin-polarised) on 4 vCPUs (AMD EPYC).", "Our DFT code, r²SCAN single point, 3 runs (11 atoms): from 7 s (200 k-points, spin-polarised, light settings) to 26 s (576 k-points) on 16 vCPUs, summing to 44 s.", "Our DFT code, r²SCAN relaxation (11 atoms, 225 k-points, 7 steps): 15 s on 16 vCPUs (Intel Xeon).", "Our DFT code, r²SCAN single point with band energies (11 atoms, 280 k-points, bands at 398 k-points): 28 s on 16 vCPUs (Intel Xeon).", "Our DFT code, r²SCAN single point with density of states (11 atoms, 135 k-points, 1,080-point k-mesh for the density of states): 7 s on 16 vCPUs (AMD EPYC).", "Our DFT code, r²SCAN+SOC single point with density of states (11 atoms, 135 k-points, 1,080-point k-mesh for the density of states): 82 s on 16 vCPUs (Intel Xeon).", "Together these used 49 vCPU-minutes."]}}